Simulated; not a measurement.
{"series": "Sb adatoms on faces of W", "what_changes": "the face", "about": "These values are gathered from the members' own records, and the series may have further members that aren't given here. A pair of members is compared in the methods that have both. The methods disagree on it if two put it in opposite orders, each by more than any stated margin, and it's otherwise too close to tell if one is within that margin. Signs are counted likewise. A percentage is null where the mean size is within the margin. Agreement between methods doesn't show that they're right.", "quantities": [{"quantity": "barrier for hopping, in the easiest direction, in eV", "methods_and_checks": ["Plane-wave PAW in the DFT code. Sites and paths were searched on a learned potential that was corrected to each member's first method, and were converged in every semilocal one, while any hybrid's values are single points. A barrier for hopping is the highest saddle on the lowest route that was found from the adatom's lowest site to a copy of it, less that site's energy. On flat faces, mostly of metals, r²SCAN+rVV10's barriers have a median error of 26% against 87 measurements, which misses our mark of 20%."], "members": [{"member": "W(100)", "note": "Its own record lists a doubt.", "r²SCAN+rVV10": 1.254, "PBEsol": 1.236, "RPBE": 1.041}, {"member": "W(110)", "r²SCAN+rVV10": 0.683, "PBEsol": 0.655, "RPBE": 0.597}, {"member": "W(211)", "note": "Its own record lists a doubt.", "PBEsol": 0.408, "r²SCAN+rVV10": 0.447, "RPBE": 0.36}], "agreement": {"margin": 0.02, "all methods": {"on_each_member's_sign": {"agree": 3, "disagree": 0}, "on_each_pair's_order": {"agree": 3, "disagree": 0}}, "PBEsol against r²SCAN+rVV10": {"on_each_member's_sign": {"agree": 3, "disagree": 0}, "on_each_pair's_order": {"agree": 3, "disagree": 0}, "mean_difference": -0.0283, "mean_absolute_difference_as_percent_of_the_mean_size": 3.6, "mean_absolute_difference_in_changes_between_members_as_percent_of_their_mean_size": 2.6}, "RPBE against r²SCAN+rVV10": {"on_each_member's_sign": {"agree": 3, "disagree": 0}, "on_each_pair's_order": {"agree": 3, "disagree": 0}, "mean_difference": -0.129, "mean_absolute_difference_as_percent_of_the_mean_size": 16.2, "mean_absolute_difference_in_changes_between_members_as_percent_of_their_mean_size": 15.7}}}, {"quantity": "barrier for hopping, in any other direction, in eV", "methods_and_checks": ["Plane-wave PAW in the DFT code. Sites and paths were searched on a learned potential that was corrected to each member's first method, and were converged in every semilocal one, while any hybrid's values are single points. A barrier for hopping is the highest saddle on the lowest route that was found from the adatom's lowest site to a copy of it, less that site's energy. On flat faces, mostly of metals, r²SCAN+rVV10's barriers have a median error of 26% against 87 measurements, which misses our mark of 20%."], "members": [{"member": "W(100)", "note": "Its own record lists a doubt.", "r²SCAN+rVV10": 1.464, "PBEsol": 1.465, "RPBE": 1.214}, {"member": "W(211)", "note": "Its own record lists a doubt.", "PBEsol": 1.443, "r²SCAN+rVV10": 1.416, "RPBE": 1.18}], "agreement": {"margin": 0.02, "all methods": {"on_each_member's_sign": {"agree": 2, "disagree": 0}, "on_each_pair's_order": {"agree": 1, "disagree": 0}}, "PBEsol against r²SCAN+rVV10": {"on_each_member's_sign": {"agree": 2, "disagree": 0}, "on_each_pair's_order": {"agree": 1, "disagree": 0}, "mean_difference": 0.014, "mean_absolute_difference_as_percent_of_the_mean_size": 1.0, "mean_absolute_difference_in_changes_between_members_as_percent_of_their_mean_size": 54.2}, "RPBE against r²SCAN+rVV10": {"on_each_member's_sign": {"agree": 2, "disagree": 0}, "on_each_pair's_order": {"agree": 1, "disagree": 0}, "mean_difference": -0.243, "mean_absolute_difference_as_percent_of_the_mean_size": 16.9, "mean_absolute_difference_in_changes_between_members_as_percent_of_their_mean_size": 29.2}}}, {"quantity": "adsorption energy, in eV", "methods_and_checks": ["Plane-wave PAW in the DFT code. Sites and paths were searched on a learned potential that was corrected to each member's first method, and were converged in every semilocal one, while any hybrid's values are single points. An adsorption energy is from the clean slab and the free atom, and is negative where the atom binds. Against 26 measured adsorption energies of metal atoms, nearly all on metals, r²SCAN+rVV10's median error is 26% (0.53 eV; always guessing the measured median gives 15%), and it binds too strongly in 21. That misses our mark of 10%."], "members": [{"member": "W(100)", "note": "Its own record lists a doubt.", "r²SCAN+rVV10": -5.637, "PBEsol": -5.723, "RPBE": -4.707}, {"member": "W(110)", "r²SCAN+rVV10": -5.041, "PBEsol": -5.155, "RPBE": -4.27}, {"member": "W(211)", "note": "Its own record lists a doubt.", "PBEsol": -5.518, "r²SCAN+rVV10": -5.368, "RPBE": -4.506}], "agreement": {"margin": 0.02, "all methods": {"on_each_member's_sign": {"agree": 3, "disagree": 0}, "on_each_pair's_order": {"agree": 3, "disagree": 0}}, "PBEsol against r²SCAN+rVV10": {"on_each_member's_sign": {"agree": 3, "disagree": 0}, "on_each_pair's_order": {"agree": 3, "disagree": 0}, "mean_difference": -0.117, "mean_absolute_difference_as_percent_of_the_mean_size": 2.2, "mean_absolute_difference_in_changes_between_members_as_percent_of_their_mean_size": 10.7}, "RPBE against r²SCAN+rVV10": {"on_each_member's_sign": {"agree": 3, "disagree": 0}, "on_each_pair's_order": {"agree": 3, "disagree": 0}, "mean_difference": 0.854, "mean_absolute_difference_as_percent_of_the_mean_size": 16.0, "mean_absolute_difference_in_changes_between_members_as_percent_of_their_mean_size": 26.7}}}]}